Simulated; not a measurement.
{"step": "Ru(Me-amd)2(CO)2* → Ru(Me-amd)2(CO)* + CO*", "abbreviations": {"Me-amd": "N,N'-dimethylacetamidinate, C4H9N2"}, "face": "RuAl(110)", "about": "Part of a network of reactions for the thermal atomic layer deposition of RuAl on itself. The slab was cut from the crystal at rev-vdW-DF2's lattice (a = 2.993 Å), and is 6.3 Å thick, with its lowest 50% of atoms held and Al and Ru outermost. In rev-vdW-DF2 its surface energy is 42% above that of the lowest face that was tried, (100), at chemical potentials midway between those of the film's equilibria with its two neighbouring solids. In rev-vdW-DF2's tests of this slab with Cl, CO and an adatom, a finer k-mesh than the energies' moved an energy of adsorption by up to 0.007 eV (0.4%), a wider cell (where the site was the same) by 0.01 eV (0.6%), and more held layers by 0.05 eV (2.7%), where the percentages are of those energies' mean size. The clean slab has no moment in rev-vdW-DF2, but r²SCAN+rVV10 has a magnetic state that is 1 meV an atom lower, which isn't used.", "method": "Plane-wave PAW DFT in our DFT code. rev-vdW-DF2 made the structures and vibrations, from starts that learned potentials proposed, and r²SCAN+rVV10, optB88-vdW and RPBE are single points on those structures. optB88-vdW is close kin to rev-vdW-DF2, so their agreement shows little, and RPBE has no dispersion, so it binds large fragments too weakly. A star marks what is adsorbed. Each fragment is alone in its cell on a clean face, where a film that grows is crowded and rough. Energies are electronic, with no zero-point energy unless they say so. The slab is Al56Ru56, with its lowest 56 atoms held, in a cell of 1.77 nm² by 25 Å, with a dipole correction. Its k-mesh is 2×2 shifted for structures and 3×3 shifted for energies, which are extrapolated from a Gaussian smearing of 0.2 eV. Each energy had a search for lower electronic states. rev-vdW-DF2's also tested for a magnet, and the other methods have spin only where it found one. Wavenumbers are with the slab held still, so by the reduced mass the stretch of a bond to one of its atoms is too low, by up to about half where that atom is much the lighter. Reactants and products are each at their lowest found, and apart, from runs that aren't among those timed here. For a metal complex that any cycle doses, a whole silane, H2, O2, O3 and N2O, that is only among the forms in which it lands from the gas. Free molecules and solids were relaxed in rev-vdW-DF2 too, in cells and meshes of their own, and each method has one cutoff for them and the slab. Atoms count as bonded within 1.22 times the sum of their covalent radii plus 0.1 Å, and hollows of different stacking aren't told apart.", "search": "The learned potential PET-MAD began 18 scans and 40 guesses with the bonds half made, and refined the lowest, which it also tried at 24 other places. Another learned potential climbed from 32 copies of the lowest tops. DFT tried 3 of the lowest paths, and a lower one may exist. Moves between sites and conformers are taken to be faster than the step. One calculator jumped between all these structures, which is the likely cause of any warning on its trajectory's energy.", "known_errors": ["Against 15 barriers of small molecules on Ru, Rh, Ir and NiAl, derived from measurements (three are those of functionals that match molecular beams, one of them RPBE), the mean absolute error was 0.41 eV (46% of the mean size) in rev-vdW-DF2, 0.50 (55%) in r²SCAN+rVV10, 0.35 (39%) in optB88-vdW and 0.16 (18%) in RPBE. On average rev-vdW-DF2 put the 7 from the gas 0.56 eV (77%) too low, the 5 splittings on the surface 0.29 eV (31%) too low and the 3 recombinations 0.28 eV (22%) too high. In rev-vdW-DF2, 29 differences between them of over 0.2 eV (0.87 on average) were 58% off, and 86% had the right sign. So rev-vdW-DF2 missed our pass mark (0.2 eV and 25%, with differences under 50% off and 85% right in sign). RPBE met it. Trends between faces are barely tested. No measured case had a halogen, a precursor or a large ligand, or was on Mo or a silicide.", "In all 26 whole reactions that were checked against tabulated enthalpies (of metal halides, carbonyls and RuO₄), all four methods put the way from the gaseous precursor to the film too far uphill, by a mean 1.6 to 1.9 eV a molecule (47% to 57% of the mean size). Their spread doesn't show this error, and how it's shared among the steps is unknown.", "A random 162 steps were searched again on PET-MAD alone, about three times as hard and from another seed. In rev-vdW-DF2 its top was over 0.1 eV lower (about 14% of a typical barrier) in 24, and that much higher in 11. Only 10 of the lower ones were converged saddles that lead to the products, and those were at most 0.5 eV lower.", "As a test of the program alone, VASP made r²SCAN+rVV10 single points on the same structures for 1099 steps of smaller fragments without spin. Its barriers differed from our DFT code's by a mean 0.004 eV (0.6% of their mean size), and by at most 0.03."], "outcome": "The top is a saddle that was converged on DFT's forces, with a negative curvature along its mode. DFT relaxations from its two sides gave the structures before and after it. Those could stop at 0.05 eV/Å, so either may be a shelf and no true minimum.", "top_above_the_reactants_eV": {"rev-vdW-DF2": 0.16, "r²SCAN+rVV10": 0.19, "optB88-vdW": 0.1, "RPBE": 0.07, "range": "0.12 eV, 92% of their mean size (0.09 eV without RPBE)"}, "top_above_the_free_molecule_eV": {"rev-vdW-DF2": -4.14, "r²SCAN+rVV10": -4.7, "optB88-vdW": -4.05, "RPBE": -0.58, "range": "4.12 eV, 122% of their mean size (0.65 eV without RPBE)", "signs": "agree"}, "reaction_energy_eV": {"rev-vdW-DF2": -0.7, "r²SCAN+rVV10": -0.7, "optB88-vdW": -0.69, "RPBE": -0.82, "range": "0.13 eV, 18% of their mean size (0.01 eV without RPBE)", "signs": "agree"}, "rates": {"about": "By transition-state theory, at kT/h over the highest in free energy of the top and the two sides, with no tunnelling, diffusion or count of equivalent paths. Where two fragments meet, a constant is per site, and is to be multiplied by both coverages. The adsorbate's atoms vibrate harmonically on a rigid slab, with imaginary modes and those under 50 cm⁻¹ raised to that, which understates the entropy of what is loosely bound.", "°C": [200, 300, 400], "forward": {"rev-vdW-DF2_zero_point_change_to_the_top_eV": -0.02, "rev-vdW-DF2_prefactor_over_the_top_at_300_°C_per_s": "1.4e+13", "log10_rate_constant_per_s": {"rev-vdW-DF2": [11.6, 11.9, 12.1], "r²SCAN+rVV10": [11.3, 11.6, 11.9], "optB88-vdW": [12.2, 12.4, 12.5], "RPBE": [12.5, 12.7, 12.8], "range": [1.2, 1.1, 0.9], "range_without_RPBE": [0.9, 0.8, 0.6]}}, "backward": {"rev-vdW-DF2_zero_point_change_to_the_top_eV": -0.01, "rev-vdW-DF2_prefactor_over_the_top_at_300_°C_per_s": "9.6e+12", "log10_rate_constant_per_s": {"rev-vdW-DF2": [3.9, 5.5, 6.6], "r²SCAN+rVV10": [3.6, 5.2, 6.4], "optB88-vdW": [4.6, 6.1, 7.1], "RPBE": [3.6, 5.3, 6.4], "range": [1.0, 0.9, 0.7], "range_without_RPBE": [1.0, 0.9, 0.7]}}, "from_the_gas": {"about": "Of an ideal gas that is trapped at every collision, and then either leaves or takes this step, on 15 sites a nm².", "collisions_per_site_and_s_at_10_Pa": [4500.0, 4100.0, 3700.0], "log10_chance_per_collision": {"rev-vdW-DF2": [0.0, 0.0, 0.0], "r²SCAN+rVV10": [0.0, 0.0, 0.0], "optB88-vdW": [0.0, 0.0, 0.0], "RPBE": [-6.3, -7.3, -8.0], "range": [6.3, 7.3, 8.0], "range_without_RPBE": [0.0, 0.0, 0.0]}}}, "in_rev-vdW-DF2": {"apart": {"Ru(Me-amd)2(CO)2*": "Ru to 2 Al and 2 Ru; N to 1 Ru (×3); N to 1 Al; C to 1 Ru; C to 1 Al and 2 Ru; O to 1 Ru", "Ru(Me-amd)2(CO)*": "Ru to 1 Al and 2 Ru; N to 1 Ru (×3); C to 1 Ru (×3); N to 1 Al and 1 Ru", "CO*": "C to 1 Ru"}, "along_the_path": {"before": {"eV_against_the_top_on_the_structures_mesh": -0.01, "parting_Ru1–C34_Å": 2.15, "bonded": "Ru to 2 Al and 2 Ru; N to 1 Ru (×2); N to 1 Al; C to 1 Ru (×2); N to 1 Al and 1 Ru"}, "top": {"eV_against_the_top_on_the_structures_mesh": 0.0, "parting_Ru1–C34_Å": 2.43, "bonded": "Ru to 2 Al and 2 Ru; N to 1 Ru (×2); N to 1 Al; C to 1 Ru (×2); N to 1 Al and 1 Ru"}, "after": {"eV_against_the_top_on_the_structures_mesh": -0.06, "parting_Ru1–C34_Å": 3.03, "bonded": "Ru to 2 Al and 2 Ru; N to 1 Ru (×2); N to 1 Al; C to 1 Ru (×2); N to 1 Al and 1 Ru"}}, "at_the_top": {"bonds_to_the_slab_Å": {"Ru1–Al(s)": [2.58, 2.65], "Ru1–Ru(s)": [2.84, 3.02], "N6–Ru(s)": [2.13], "N12–Al(s)": [2.05], "N21–Ru(s)": [2.1], "C22–Ru(s)": [2.14], "N27–Al(s)": [2.19], "N27–Ru(s)": [2.27], "C34–Ru(s)": [1.92]}, "own_bonds_Å": {"C2–N6": 1.47, "N6–C7": 1.31, "C7–C8": 1.51, "Ru1–N12": 2.18, "C7–N12": 1.4, "N12–C13": 1.48, "Ru1–N21": 2.09, "C17–N21": 1.47, "N21–C22": 1.46, "C22–C23": 1.51, "Ru1–N27": 2.21, "C22–N27": 1.43, "N27–C28": 1.47, "Ru1–C32": 1.87, "C32–O33": 1.17, "Ru1–C34": 2.43, "C34–O35": 1.18}, "bader_charge_e": -1.62, "bader_charges_e": {"Ru1": 0.45, "C2": 0.3, "N6": -1.1, "C7": 0.96, "C8": 0.02, "N12": -1.22, "C13": 0.27, "C17": 0.32, "N21": -0.94, "C22": 0.51, "C23": 0.03, "N27": -1.16, "C28": 0.3, "C32": 0.86, "O33": -1.13, "C34": 0.71, "O35": -1.14}, "work_function_eV": {"clean": 4.91, "with_it": 4.17}, "d_band_centre_of_the_bonded_atoms_when_clean_eV": -0.83, "largest_move_of_a_slab_atom_Å": 0.22, "wavenumbers_cm-1": "80i 53 63 69 77 90 113 124 132 138 148 155 166 175 197 215 218 227 244 265 269 276 282 290 309 313 317 338 363 367 373 399 417 430 431 449 474 489 495 510 540 557 569 594 618 722 789 857 937 986 1002 1007 1011 1057 1066 1071 1077 1081 1084 1097 1099 1114 1116 1175 1240 1267 1330 1348 1351 1377 1378 1384 1393 1402 1411 1414 1415 1427 1428 1436 1442 1447 1454 1465 1543 1769 1918 2632 2880 2888 2895 2921 2922 2947 2953 2954 2981 2988 2990 3001 3011 3019 3045 3079 3082", "structure_Å": "Ru1 0.00 0.00 2.12; C2 -4.82 0.15 2.97; H3 -4.60 0.30 4.03; H4 -5.67 -0.55 2.87; H5 -5.14 1.11 2.54; N6 -3.68 -0.37 2.20; C7 -2.70 -0.93 2.87; C8 -2.73 -1.09 4.37; H9 -3.61 -1.67 4.69; H10 -2.77 -0.11 4.87; H11 -1.83 -1.60 4.73; N12 -1.62 -1.46 2.16; C13 -1.26 -2.81 2.65; H14 -0.61 -2.81 3.55; H15 -2.16 -3.41 2.84; H16 -0.61 -3.31 1.88; C17 -1.91 2.38 2.99; H18 -2.79 1.76 2.85; H19 -1.58 2.34 4.04; H20 -2.19 3.43 2.75; N21 -0.86 1.90 2.08; C22 0.40 2.65 2.12; C23 0.62 3.64 3.23; H24 0.60 3.15 4.22; H25 1.59 4.14 3.11; H26 -0.15 4.42 3.21; N27 1.41 1.68 1.86; C28 2.62 1.65 2.70; H29 3.18 2.60 2.65; H30 2.35 1.42 3.75; H31 3.28 0.84 2.34; C32 0.37 -0.20 3.94; O33 0.58 -0.30 5.09; C34 1.67 -1.76 2.01; O35 2.31 -2.06 2.96; Al(s) 1.26 0.62 -0.05; Al(s) -1.37 -1.14 0.15; Ru(s) 1.24 -1.93 0.15; Ru(s) -1.25 1.51 0.06; Ru(s) -3.82 -0.25 0.08; Ru(s) 1.12 3.18 0.18"}}, "notes": ["Whatever has over nine atoms other than H is in a wider cell than the rest. Each energy is taken against its own cell's clean slab."], "run_times": ["a search for a fragment's poses with the learned potential PET-MAD (147 atoms): 2,338 s on 16 vCPUs (Intel Xeon).", "a search for a step's saddles with the learned potential PET-MAD (147 atoms): 1,348 s on 16 vCPUs (AMD EPYC).", "rev-vdW-DF2 search for a saddle and its ends in our DFT code, with the learned potential PET-MAD choosing the steps, 2 runs (147 atoms): 832 to 2,928 s each on 16 vCPUs (AMD EPYC, Intel Xeon).", "rev-vdW-DF2 relaxation of a slab in our DFT code (112 atoms): 59 s on 16 vCPUs (Intel Xeon).", "rev-vdW-DF2 single point on a slab in our DFT code, with a search for lower electronic states, 3 runs (112 to 147 atoms): 43 to 1,091 s each on 16 vCPUs (AMD EPYC, Intel Xeon).", "r²SCAN+rVV10 single point on a slab in our DFT code, with a search for lower electronic states, 2 runs (112 to 147 atoms): 177 to 797 s each on 16 vCPUs (AMD EPYC, Intel Xeon).", "optB88-vdW single point on a slab in our DFT code, with a search for lower electronic states, 2 runs (112 to 147 atoms): 136 to 302 s each on 16 vCPUs (Intel Xeon).", "RPBE single point on a slab in our DFT code, with a search for lower electronic states, 2 runs (112 to 147 atoms): 58 to 69 s each on 16 vCPUs (AMD EPYC).", "searches for saddles and their ends with a learned potential, and not DFT (147 atoms): 31 s on one shared H100.", "rev-vdW-DF2 force constants of an adsorbate by finite differences in our DFT code, 6 runs (147 atoms): 1,038 to 2,053 s each on 16 vCPUs (AMD EPYC, Intel Xeon)."]}